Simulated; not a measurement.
{"fragment": "SiOH", "formula": "SiHO", "face": "Ru(10-15)", "about": "Part of a network of reactions for the thermal atomic layer deposition of Ru on itself. The slab was cut from the crystal at rev-vdW-DF2's lattice (a = 2.711, c = 4.276 Å), and is 7.2 Å thick, with its lowest 50% of atoms held. It has narrow (0001) terraces, between steps of both close-packed sorts. In rev-vdW-DF2's tests of this slab with Cl, CO and an adatom, a finer k-mesh than the energies' moved an energy of adsorption by up to 0.01 eV (0.6%), a wider cell (where the site was the same) by 0.01 eV (0.6%), and more held layers by 0.13 eV (7.0%), where the percentages are of those energies' mean size.", "method": "Plane-wave PAW DFT. rev-vdW-DF2 made the structures and vibrations, from starts that learned potentials proposed, and r²SCAN+rVV10, optB88-vdW and RPBE are single points on those structures. optB88-vdW is close kin to rev-vdW-DF2, so their agreement shows little, and RPBE has no dispersion, so it binds large fragments too weakly. A star marks what is adsorbed. Each fragment is alone in its cell on a clean face, where a film that grows is crowded and rough. Energies are electronic, with no zero-point energy unless they say so. The slab is Ru80, with its lowest 40 atoms held, in a cell of 1.35 nm² by 22.5 Å, with a dipole correction. Its k-mesh is 2×2 shifted for structures and 3×3 for energies, which are extrapolated from a Gaussian smearing of 0.2 eV. Each energy had a search for lower electronic states. rev-vdW-DF2's also tested for a magnet, and the other methods have spin only where it found one. Free molecules and solids were relaxed in rev-vdW-DF2 too, in cells and meshes of their own, and each method has one cutoff for them and the slab. Atoms count as bonded within 1.22 times the sum of their covalent radii plus 0.1 Å, and hollows of different stacking aren't told apart. Wavenumbers are with the slab held still, so by the reduced mass the stretch of a bond to one of its atoms is too low, by up to about half where that atom is much the lighter.", "search": "The learned potential PET-MAD relaxed 40 starts, which were made by docking it at random sites. It then tried 16 changes to the lowest. Another learned potential relaxed 96 more starts. DFT relaxed 3 of the proposed structures.", "known_errors": ["Against 9 binding energies of H, O and small molecules on Ru, Rh and Ir, derived from measurements, the mean absolute error was 0.33 eV (29% of the mean size) in rev-vdW-DF2, 0.49 (43%) in r²SCAN+rVV10, 0.33 (29%) in optB88-vdW and 0.29 (25%) in RPBE. In rev-vdW-DF2, all of them were too strong. RPBE's error is mostly that of NH₃ and two alkanes, which it binds too weakly or not at all. In rev-vdW-DF2, 7 differences between them of over 0.2 eV (0.61 on average) were 25% off, and 100% had the right sign. So rev-vdW-DF2 missed our pass mark (0.2 eV and 25%, with differences under 50% off and 85% right in sign). Trends between faces are barely tested. No measured case had a halogen, a precursor or a large ligand, or was on Mo or a compound.", "A random 75 early fragments were searched again, about three times as hard and from another seed. In rev-vdW-DF2 that found a state over 0.1 eV lower (3% of a mean formation energy) in 6 of them, by at most 0.8 eV. The larger ones among them had had about 50 to 65 starts on PET-MAD, where later ones have 112."], "formation_energy_eV": {"reaction": "H2O(g) + SiH4(g) → SiOH* + 2.5 H2(g)", "rev-vdW-DF2": -3.31, "r²SCAN+rVV10": -3.56, "optB88-vdW": -3.17, "RPBE": -2.68, "range": "0.88 eV, 28% of their mean size (0.39 eV without RPBE)", "signs": "agree"}, "in_rev-vdW-DF2": {"bonded": "Si to 5 Ru", "bonds_to_the_slab_Å": {"Si3–Ru(s)": [2.46, 2.46, 2.5, 2.5, 2.82]}, "own_bonds_Å": {"O1–H2": 0.97, "O1–Si3": 1.66}, "bader_charge_e": 0.31, "bader_charges_e": {"O1": -1.39, "H2": 0.57, "Si3": 1.12}, "work_function_eV": {"clean": 4.87, "with_it": 4.98}, "d_band_centre_of_the_bonded_atoms_when_clean_eV": -1.45, "largest_move_of_a_slab_atom_Å": 0.05, "wavenumbers_cm-1": "105 121 161 202 232 242 761 851 3648", "structure_Å": "O1 0.00 0.00 2.08; H2 -0.96 -0.10 2.20; Si3 0.56 0.05 0.53; Ru(s) 0.12 1.41 -1.48; Ru(s) 0.42 -1.36 -1.48; Ru(s) -1.96 -0.22 -0.72; Ru(s) 2.41 1.61 -0.12; Ru(s) 2.70 -1.08 -0.12"}, "run_times": ["a search for a fragment's poses with the learned potential PET-MAD (83 atoms): 179 s on 16 vCPUs (AMD EPYC).", "relaxations with a learned potential, and not DFT (83 atoms): 21 s on one shared H100.", "rev-vdW-DF2 relaxation of a slab, 4 runs (80 to 83 atoms): 45 to 260 s each on 16 vCPUs (AMD EPYC, Intel Xeon).", "rev-vdW-DF2 single point on a slab, with a search for lower electronic states, 3 runs (80 to 83 atoms): 29 to 407 s each on 16 vCPUs (AMD EPYC).", "r²SCAN+rVV10 single point on a slab, with a search for lower electronic states, 2 runs (80 to 83 atoms): 156 to 410 s each on 16 vCPUs (AMD EPYC, Intel Xeon).", "optB88-vdW single point on a slab, with a search for lower electronic states, 2 runs (80 to 83 atoms): 54 to 100 s each on 16 vCPUs (AMD EPYC, Intel Xeon).", "RPBE single point on a slab, with a search for lower electronic states, 2 runs (80 to 83 atoms): 37 to 43 s each on 16 vCPUs (AMD EPYC).", "rev-vdW-DF2 force constants of an adsorbate by finite differences in the DFT code (83 atoms): 452 s on 16 vCPUs (AMD EPYC)."]}